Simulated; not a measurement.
{"series": "Exchange of Et in AlEt2Cl with a co-reactant, in the gas", "what_changes": "the co-reactant", "about": "These values are gathered from the members' own records, and the series may have further members that aren't given here. A pair of members is compared in the methods that have both. The methods disagree on it if two put it in opposite orders, each by more than any stated margin, and it's otherwise too close to tell if one is within that margin. Signs are counted likewise. A percentage is null where the mean size is within the margin. Agreement between methods doesn't show that they're right.", "quantities": [{"quantity": "the reaction's enthalpy at 298 K, in kJ/mol", "methods_and_checks": ["Single points, in Gaussian bases, on PBE0-D3(BJ) structures, with shared vibrational and spin–orbit terms. CCSD(T) is in a triple-zeta basis, with MP2's correction to quadruple zeta. A member may never have been made. The check that follows covers only the members that are marked as within it. On 30 measured exchange enthalpies (nearly all the mean, per ligand, of replacing all of a centre's halides, methyls or hydrides with HF or water), ωB97M-V is off by a mean of 5 kJ/mol (11%), and passes the marks that were set beforehand."], "members": [{"member": "HF, which leaves F on the centre and gives H–Et", "note": "It's within the check.", "ωB97M-V": -187.9, "PBE0-D3(BJ)": -180.7, "r²SCAN-D4": -194.3, "ωB97M(2)": -189.2, "CCSD(T)": -192.0}, {"member": "NH3, which leaves NH2 on the centre and gives H–Et", "ωB97M-V": -102.0, "PBE0-D3(BJ)": -98.2, "r²SCAN-D4": -105.7, "ωB97M(2)": -103.6, "CCSD(T)": -105.4}, {"member": "H2O, which leaves OH on the centre and gives H–Et", "ωB97M-V": -144.7, "PBE0-D3(BJ)": -138.8, "r²SCAN-D4": -150.0, "ωB97M(2)": -146.3, "CCSD(T)": -148.1}], "agreement": {"margin": 4.0, "all methods": {"on_each_member's_sign": {"agree": 3, "disagree": 0}, "on_each_pair's_order": {"agree": 3, "disagree": 0}}, "PBE0-D3(BJ) against ωB97M-V": {"on_each_member's_sign": {"agree": 3, "disagree": 0}, "on_each_pair's_order": {"agree": 3, "disagree": 0}, "mean_difference": 5.63, "mean_absolute_difference_as_percent_of_the_mean_size": 3.9, "mean_absolute_difference_in_changes_between_members_as_percent_of_their_mean_size": 4.0}, "r²SCAN-D4 against ωB97M-V": {"on_each_member's_sign": {"agree": 3, "disagree": 0}, "on_each_pair's_order": {"agree": 3, "disagree": 0}, "mean_difference": -5.13, "mean_absolute_difference_as_percent_of_the_mean_size": 3.5, "mean_absolute_difference_in_changes_between_members_as_percent_of_their_mean_size": 3.1}, "ωB97M(2) against ωB97M-V": {"on_each_member's_sign": {"agree": 3, "disagree": 0}, "on_each_pair's_order": {"agree": 3, "disagree": 0}, "mean_difference": -1.5, "mean_absolute_difference_as_percent_of_the_mean_size": 1.0, "mean_absolute_difference_in_changes_between_members_as_percent_of_their_mean_size": 0.3}, "CCSD(T) against ωB97M-V": {"on_each_member's_sign": {"agree": 3, "disagree": 0}, "on_each_pair's_order": {"agree": 3, "disagree": 0}, "mean_difference": -3.63, "mean_absolute_difference_as_percent_of_the_mean_size": 2.5, "mean_absolute_difference_in_changes_between_members_as_percent_of_their_mean_size": 0.8}}}, {"quantity": "the saddle point's enthalpy over the separate reactants at 298 K, in kJ/mol", "methods_and_checks": ["Single points, in Gaussian bases, on PBE0-D3(BJ) structures, with shared vibrational and spin–orbit terms. CCSD(T) is in a triple-zeta basis, with MP2's correction to quadruple zeta. A member may never have been made. The check that follows covers only the members that are marked as within it. A check on 9 measured activation energies (of β-hydride elimination from alkyls of B, Al and Ga, and of the decay of SiH4, Si2H6 and GeH4) missed its marks, as only 5 gave a saddle in PBE0. With ωB97M-V added for such saddles, 9 of the same cases give one, and ωB97M-V is off by a mean of 10 kJ/mol (6.3%), and most on Si2H6, whose saddle lies under its products. Its changes between like molecules are 83% off, and too few are clear for a verdict. Any complex of the two reactants isn't calculated here. Where a Lewis acid meets a base such as NH3 or H2O, the barrier from their complex can be higher by 100 kJ/mol or more."], "members": [{"member": "HF, which leaves F on the centre and gives H–Et", "note": "The saddle lies below the separate reactants, which first bind to each other.", "ωB97M-V": -21.8, "PBE0-D3(BJ)": -26.4, "r²SCAN-D4": -36.0, "ωB97M(2)": -16.6, "CCSD(T)": -16.5}, {"member": "NH3, which leaves NH2 on the centre and gives H–Et", "ωB97M-V": 14.0, "PBE0-D3(BJ)": -0.8, "r²SCAN-D4": -7.6, "ωB97M(2)": 17.3, "CCSD(T)": 15.0}, {"member": "H2O, which leaves OH on the centre and gives H–Et", "note": "The saddle lies below the separate reactants, which first bind to each other.", "ωB97M-V": -14.1, "PBE0-D3(BJ)": -23.7, "r²SCAN-D4": -34.0, "ωB97M(2)": -10.1, "CCSD(T)": -11.4}], "agreement": {"margin": 4.0, "all methods": {"on_each_member's_sign": {"agree": 2, "disagree": 1}, "on_each_pair's_order": {"agree": 2, "disagree": 0, "too_close_to_tell": 1}}, "PBE0-D3(BJ) against ωB97M-V": {"on_each_member's_sign": {"agree": 2, "disagree": 0, "too_close_to_tell": 1}, "on_each_pair's_order": {"agree": 2, "disagree": 0, "too_close_to_tell": 1}, "mean_difference": -9.67, "mean_absolute_difference_as_percent_of_the_mean_size": 58.1, "mean_absolute_difference_in_changes_between_members_as_percent_of_their_mean_size": 28.5}, "r²SCAN-D4 against ωB97M-V": {"on_each_member's_sign": {"agree": 2, "disagree": 1}, "on_each_pair's_order": {"agree": 2, "disagree": 0, "too_close_to_tell": 1}, "mean_difference": -18.6, "mean_absolute_difference_as_percent_of_the_mean_size": 111.6, "mean_absolute_difference_in_changes_between_members_as_percent_of_their_mean_size": 20.7}, "ωB97M(2) against ωB97M-V": {"on_each_member's_sign": {"agree": 3, "disagree": 0}, "on_each_pair's_order": {"agree": 3, "disagree": 0}, "mean_difference": 4.17, "mean_absolute_difference_as_percent_of_the_mean_size": 25.1, "mean_absolute_difference_in_changes_between_members_as_percent_of_their_mean_size": 5.3}, "CCSD(T) against ωB97M-V": {"on_each_member's_sign": {"agree": 3, "disagree": 0}, "on_each_pair's_order": {"agree": 3, "disagree": 0}, "mean_difference": 3.0, "mean_absolute_difference_as_percent_of_the_mean_size": 18.0, "mean_absolute_difference_in_changes_between_members_as_percent_of_their_mean_size": 12.0}}}]}